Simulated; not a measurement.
{"formula": "Li8OBr3Cl3", "space_group": "R-3m", "property": "relaxed structure and formation energy", "method": {"name": "r²SCAN", "program": "dft", "known_error": "On oxides and halides in our tests, it missed measured formation enthalpies by 0.07 eV per atom and volumes by 1% on average. Its competing phases and elements may have used any of our builds. Put on one zero, their energies agreed within 0.13 meV per atom in nine of ten, but about one magnetic run in fifty ended in another state."}, "notes": ["A learned potential took the relaxation's first steps, and DFT finished it. No distortion of lower symmetry was looked for, except any that an order of spins or orbitals brings, so the crystal may be unstable against one.", "The hull is built from a list of measured and predicted phases of these elements, in the same method. Most of those were relaxed by a learned potential and then loosely by DFT, which in a few left the potential's cell as it was.", "A label such as Li1 counts that element's sites, in the structure's order.", "The formation energy is relative to bcc Li, O₂ molecules, solid Br₂ and Cl₂ molecules.", "Our list of phases has no other structure of this formula, so none was compared.", "The gap in r²SCAN is typically 20 to 30% too narrow, by our tests."], "structure": {"cell": {"a": 7.252, "c": 18.1}, "sites": [["Li", "6c", 0, 0, 0.2564], ["Li", "18h", 0.1273, 0.8727, 0.061], ["O", "3a", 0, 0, 0], ["Br", "9d", 0.5, 0, 0.5], ["Cl", "9e", 0.5, 0, 0]], "relaxed_in": "r²SCAN", "before_relaxation": {"source": "a calculated one from the Alexandria database", "space_group": "R-3m", "cell": {"a": 7.302, "c": 18.294}, "sites": [["Li", "6c", 0, 0, 0.2568], ["Li", "18h", 0.1279, 0.8721, 0.0612], ["O", "3a", 0, 0, 0], ["Br", "9d", 0.5, 0, 0.5], ["Cl", "9e", 0.5, 0, 0]]}}, "values": {"formation_energy_eV_per_atom": -1.886, "energy_above_hull_meV_per_atom": 36, "cohesive_energy_eV_per_atom": 3.44, "band_gap_eV": 4.9, "gap_is_direct": true, "least_direct_gap_eV": 4.9, "density_g_per_cm3": 2.52, "volume_Å3_per_atom": 18.32, "magnetic_order": "none", "dimensions_of_bonding": 3, "is_polar": false, "nearest_neighbours_Å": {"Li–O": 1.94, "Li–Cl": 2.51, "Li–Br": 2.65}, "neighbours": {"Li1": "3 Cl at 2.51 Å and 3 Br at 2.65 Å [LiCl₃Br₃ octahedron]", "Li2": "1 O at 1.94 Å, 2 Cl at 2.62 Å and 2 Br at 2.69 Å [LiOCl₂Br₂ square pyramid]", "O": "6 Li at 1.94 Å", "Br": "6 Li (2 at 2.65 and 4 at 2.69 Å)", "Cl": "6 Li (2 at 2.51 and 4 at 2.62 Å)"}, "shortest_distances_of_other_pairs_Å": {"Li–Li": 2.72}, "lowest_mixture_of_other_formulas": [{"formula": "LiBr", "space_group": "P6_3mc", "share_of_atoms": 0.4, "formation_energy_eV_per_atom": -1.743, "structure_is_from": "the Materials Project"}, {"formula": "LiCl", "space_group": "Fm-3m", "share_of_atoms": 0.4, "formation_energy_eV_per_atom": -2.071, "structure_is_from": "the Materials Project"}, {"formula": "Li2O", "space_group": "Fm-3m", "share_of_atoms": 0.2, "formation_energy_eV_per_atom": -1.982, "structure_is_from": "the Materials Project"}], "energy_above_that_mixture_meV_per_atom": 36}, "notes_on_the_results": {"notes": ["Through its 3 Br and 3 Cl, Li1 shares edges with 12 Li, and corners with 6 Li (Li–Cl/Br–Li 180°). Through its 1 O, 2 Br and 2 Cl, Li2 shares edges with 8 Li, and corners with 9 Li (Li–O/Cl/Br–Li 117 to 180°).", "The LiBr in the mixture lies 7 meV per atom below its usual form, which is in space group Fm-3m (COD 9008664).", "No moments survive from a start with parallel spins.", "The band gap is direct, at Γ."]}, "run_times": {"relaxation_and_ground_state": ["The learned potential PET-MAD, first guess at the structure, which DFT may not use (15 atoms): 12 s on 4 vCPUs (AMD EPYC).", "r²SCAN single point, 2 runs (15 atoms): 11 s (5×5×5 k-mesh) and 15 s (50 k-points, spin-polarised) on 4 vCPUs (Intel Xeon).", "r²SCAN relaxation (15 atoms, 50 k-points, 4 steps): 14 s on 4 vCPUs (Intel Xeon).", "r²SCAN single point with band energies, 2 runs (15 atoms, 50 k-points): 11 s (bands at 3 k-points) and 14 s (bands at 32 k-points) on 4 vCPUs (Intel Xeon).", "Together these used 5.1 vCPU-minutes."]}}